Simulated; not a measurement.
{"formula": "Sr2Ge3O8", "space_group": "C2/m", "property": "point defect", "of": {"defect": "V on Ge's site", "site": ["Ge", "4h", 0, 0.2639, 0.5]}, "method": {"name": "HSE06 supercell at one k-point, with the atoms held where r²SCAN left them after a search in PBEsol, and corrected for its size", "program": "VASP 6.6.1, with our DFT code for the band gap and the permittivities, and pydefect 0.10.1 for the correction", "known_error": "Twelve levels of V to Ni in five semiconductors, none an oxide or halide, lay 0.2 eV too near the valence band on average and up to 0.75."}, "notes": ["Where V has a partly filled d or f shell, its levels are less sure, since its structures and spins come from semilocal functionals, and a hybrid too can misplace such a shell.", "Only the nearest neighbours are listed, so longer bonds may be left out.", "The remaining notes are on the crystal's structure and ground state.", "The gap in r²SCAN is typically 20 to 30% too narrow, by our tests."], "caution": "Some of these results are doubtful; see the notes after them.", "values": {"host_band_gap_eV": 4.67, "stable_charges": [1, 0, -1], "transition_levels": [{"charges": "+1/0", "above_valence_band_eV": 1.61, "below_conduction_band_eV": 3.05}, {"charges": "0/-1", "above_valence_band_eV": 3.32, "below_conduction_band_eV": 1.35}]}, "structure": {"cell": {"a": 11.768, "b": 5.973, "c": 4.969, "beta": 109.83}, "sites": [["Sr", "4i", 0.2778, 0, 0.8312], ["Ge", "2a", 0, 0, 0], ["Ge", "4h", 0, 0.2639, 0.5], ["O", "4i", 0.0936, 0, 0.3969], ["O", "4i", 0.3983, 0, 0.5256], ["O", "8j", 0.0904, 0.218, 0.8828]], "relaxed_in": "r²SCAN", "starting_structure": "a calculated one from the Alexandria database"}, "ground_state": {"method": "r²SCAN", "program": "our DFT code", "energy_above_hull_meV_per_atom": 51, "magnetic_order": "none"}, "notes_on_the_results": {"notes": ["Charges from +1 to −1 were calculated, in a supercell of 78 atoms whose images lie 9.9 Å apart. There, at one mean-value k-point, away from Γ, VASP relaxed 15 defect structures with PBEsol, and then, with r²SCAN, the best at each charge that the defect held. A relaxation stops, often at its first step in the second functional, once it is predicted to gain under 4 meV more in the first or 8 meV in the second, and that gain is counted. One that runs out of steps may have up to 50 meV left. The size correction (after Kumagai and Oba) uses a static permittivity of 8.1 to 15.4 by axis. Of two sites it is on the one that is lowest at a charge of +1, by 0.57 eV in PBEsol. Its other charges were started only there, and on another site its levels may differ.", "VASP then ran HSE06 on three of the defect's structures and on the perfect cell, with the atoms held. Those are the states that were stable in r²SCAN or might become so, with any other spin that lay lowest in PBEsol but that neither of the two could hold, and the hybrid hasn't tested any other charge. The valence-band top is the perfect cell's highest level, moved by r²SCAN's step from its k-point to the true top, and the gap of 4.7 eV is HSE06's by our DFT code.", "As the Fermi level rises through the gap, the defect's charge goes from +1 to 0, then −1. (+1/0) lies 1.61 eV above the valence-band top and 3.05 eV below the conduction-band bottom. (0/−1) lies 3.32 eV above the valence-band top and 1.35 eV below the conduction-band bottom.", "Counting from the valence-band top, the study from r²SCAN's energies, in the same gap, has (+1/0) at 2.15 eV; (0/−1) at 3.71 eV.", "At a charge of +1, it has 6 O at 1.79 to 2.15 Å, where Ge had 6 O at 1.86 to 2.08 Å. At a charge of 0, with one unpaired electron and 88% of the atoms' spin on one V, it has 6 O at 1.86 to 2.21 Å, where Ge had 6 O at 1.86 to 2.08 Å. At a charge of −1, with two unpaired electrons and 95% of the atoms' spin on one V, it has 6 O at 1.97 to 2.21 Å, where Ge had 6 O at 1.86 to 2.08 Å.", "HSE06 often makes so wide a gap too narrow, by a few tenths of an eV or, in the widest, by over 2 eV, so levels may lie further from one edge or both than is given, and one just inside the true gap may be missed."]}, "run_times": {"this_property": ["Our DFT code, r²SCAN single point (13 atoms, 60 k-points): 10 s on 4 vCPUs (Intel Xeon).", "Our DFT code, HSE06 single point with band energies (13 atoms, 32 k-points, bands at 2 k-points): 39 s on 16 vCPUs (Intel Xeon).", "Our DFT code, r²SCAN single point with band energies (13 atoms, 135 k-points, bands at 4 k-points): 15 s on 4 vCPUs (Intel Xeon).", "Our DFT code, r²SCAN DFPT Γ-point phonons, permittivity and Born charges with their ground state (13 atoms, 60 k-points, further k-points of its own for the field's response): 25 s on 16 vCPUs (AMD EPYC).", "pydefect, finite-size charge corrections, 16 runs: 2 to 3 s each on 4 vCPUs (Intel Xeon), summing to 33 s.", "Its runs, timed or not, include those on the perfect crystal, and the semilocal search for the defect's structures."]}}